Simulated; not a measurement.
{"formula": "SrAg2In2", "space_group": "Pnma", "property": "electric field gradients and quadrupole couplings", "method": {"name": "r²SCAN", "program": "dft", "known_error": "In our tests on 74 crystals, 83 quadrupole couplings of various elements lay typically 10% from the measured ones, and within 25% four times in five, though small ones can be far off."}, "notes": ["The gradients are for atoms at rest. Vzz is the tensor's principal value of largest size. A coupling is the size of eQVzz/h, for the isotope's tabulated quadrupole moment Q (Stone, IAEA, INDC(NDS)-0833, 2021). A site's number counts its element's sites in the structure's order.", "Spin–orbit coupling is left out, which can move the gradients at and beside In. In our tests it moved some heavy elements' by next to nothing, and Bi's in Bi₂Se₃ by over half."], "caution": "Some of these results are doubtful; see the notes after them.", "structure": {"cell": {"a": 8.702, "b": 4.654, "c": 12.447}, "sites": [["Sr", "4c", 0.2155, 0.25, 0.1694], ["Ag", "4c", 0.4112, 0.25, 0.487], ["Ag", "4c", 0.4894, 0.25, 0.83], ["In", "4c", 0.0988, 0.25, 0.4496], ["In", "4c", 0.1562, 0.25, 0.8622]], "relaxed_in": "r²SCAN", "starting_structure": "a guess, made by putting other elements into another crystal's structure, and relaxing or resizing it with learned potentials"}, "values": {"sites": {"Sr": {"Vzz_1e21_V_per_m2": 1.08, "asymmetry": 0.43, "isotope": "87Sr", "quadrupole_coupling_size_MHz": 7.94, "highest_NQR_line_MHz": 1.3}, "Ag1": {"Vzz_1e21_V_per_m2": 12.3, "asymmetry": 0.12}, "Ag2": {"Vzz_1e21_V_per_m2": -2.71, "asymmetry": 0.42}, "In1": {"Vzz_1e21_V_per_m2": -6.68, "asymmetry": 0.02, "Vzz_axis": "at 40° to its shortest bond (to Ag)", "isotope": "115In", "quadrupole_coupling_size_MHz": 125, "highest_NQR_line_MHz": 20.8}, "In2": {"Vzz_1e21_V_per_m2": -8.2, "asymmetry": 0.42, "Vzz_axis": "at 55° to its shortest bond (to Ag)", "isotope": "115In", "quadrupole_coupling_size_MHz": 153, "highest_NQR_line_MHz": 25.1}}}, "ground_state": {"method": "r²SCAN", "program": "dft", "energy_above_hull_meV_per_atom": 25, "magnetic_order": "none"}, "notes_on_the_results": {"notes": ["At In1, a coarser mesh of k-points changes the gradient by 5%.", "At In2, a coarser mesh of k-points changes the gradient by 6%.", "By Löwdin's projections, In1's p orbital along the axis of Vzz holds 0.91 electrons, and the two across it 0.71 each on average; In2's p orbital along the axis of Vzz holds 0.93 electrons, and the two across it 0.76 each on average. These counts move charge from anions to cations, so they compare only between sites with like neighbours, and to about 0.03 electron. In our tests an imbalance of under 0.2 electron followed the gradient poorly.", "At Sr, Ag1 and Ag2, a coarser mesh of k-points may change the gradient by up to a quarter, or by 0.04 × 10²¹ V/m² where it is small."]}, "run_times": {"this_property": ["r²SCAN single point with electric field gradients, 2 runs (20 atoms): 35 s (180 k-points) and 44 s (384 k-points) on 16 vCPUs (Intel Xeon).", "r²SCAN single point (20 atoms, 180 k-points): 58 s on 16 vCPUs (Intel Xeon).", "Together these used 37 vCPU-minutes."]}}